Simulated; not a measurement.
{"formula": "BaSrAu2", "space_group": "P4/mmm", "property": "Bader charges", "method": {"name": "r²SCAN, with Bader's analysis of the density", "program": "our DFT code", "known_error": "In our tests on over 100 crystals, our DFT code's and VASP's mean charges of an element differed by 0.01 e in the median, and by about 0.3 e at most, in perchlorates, where our DFT code's match a calculation with all the electrons."}, "notes": ["A Bader charge is not an oxidation state: in a salt it's usually smaller, and in an alloy it also counts how the atoms share the space.", "Our own script averages the atoms' charges, and gives any maximum of the density on a bond between two like atoms of a non-metal or metalloid to those atoms.", "Electrons between the atoms, as in an electride, count as an atom's unless the density has a maximum there.", "The values leave out spin–orbit coupling."], "structure": {"cell": {"a": 3.907, "c": 7.754}, "sites": [["Ba", "1a", 0, 0, 0], ["Sr", "1b", 0, 0, 0.5], ["Au", "2h", 0.5, 0.5, 0.2683]], "relaxed_in": "r²SCAN", "starting_structure": "a calculated one from the Alexandria database"}, "values": {"mean_charges_e": {"Ba": 1.21, "Sr": 1.37, "Au": -1.29}, "mean_basin_volumes_Å3": {"Ba": 27.2, "Sr": 19.6, "Au": 35.8}}, "ground_state": {"method": "r²SCAN", "program": "our DFT code", "energy_above_hull_meV_per_atom": 44, "magnetic_order": "none"}, "notes_on_the_results": {"notes": ["The remaining notes are on the crystal's structure and ground state.", "Another structure of this formula, one from Alexandria in space group Amm2, lies 31 meV per atom below the crystal."]}, "run_times": {"this_property": ["Our DFT code, r²SCAN single point with Bader charges (4 atoms, 1,728 k-points): 33 s on 4 vCPUs (Intel Xeon)."]}}